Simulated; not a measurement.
{"material": "Zr₂Ga on AlGaN₂(000-1)", "family": "contacts to nitride semiconductors", "design": {"semiconductor": "AlGaN2", "face": "(000-1)", "contact": "Zr2Ga"}, "name": "Zr₂Ga on AlGaN₂(000-1)", "semiconductor": "AlGaN2", "semiconductor_face": "(000-1)", "contact": "Zr2Ga", "contact_structure": "relaxed from COD 1524521", "contact_space_group": "I4/mcm", "spin": "none, so any magnetic order is left out", "terminating_element": null, "segregated_element": null, "method": "Periodic cells of alternating semiconductor and contact, each with two interfaces and its own orientation of the contact, which takes the strain. The learned potential PET-MAD chose each cell's endings and arrangement. Our DFT code then relaxed all but the semiconductor's middle in r²SCAN (PAW, 480 eV). A barrier joins r²SCAN's Fermi level to the bulk's HSE06 band edges through the electrostatic potential in that middle, with spin–orbit coupling in the valence edge. It is the named face's, and the interface energy is the mean of that face's and the opposite one's. The interface energy is against the bulk semiconductor and the strained contact, whose strain energy is the learned potential's, at the chemical potentials given, which are in the middle of any range that is left free, and against the pure element for any added atoms. That with no reservoir has each cell at the potentials that favour it least, of those that the two crystals allow with the difference between the two mixed elements held as given. A relaxation has settled once its forces are under 0.12 eV/Å and the next step promises under 0.03 eV, or once they are under 0.35 eV/Å and two steps have gained under 0.03 eV.", "check_against_measurements": {"summary": "This method failed its comparison with measurements on such contacts. Against published electron barriers of 13 contacts on GaN and AlN, it was 1.16 eV off (root mean square), though studies of n-type and p-type layers differ by more than that among themselves. Within one study, the difference between two contacts was 1.00 eV off, which is worse than the 0.42 eV of predicting none. AlGaN₂, BN, most compounds and interface energies are unchecked. That comparison came before the search was made to favour stoichiometric faces, and a rerun of most of its cases was still worse than predicting none. The calculated gaps of GaN and AlN are 3.15 and 5.61 eV, against a measured 3.43 (Liu et al., MRS Proceedings) and 6.02 (Physical Review B 82, 075208, 2010). So these values are this method's, and aren't known to be a real contact's.", "properties": {}}, "notes": ["across this face the ordered alloy is a stack of pure planes, and each face is tried with only three of its four endings, so which parent compound's layer the contact meets, and a surplus of up to a plane, needn't be a preference", "on this polar face the barrier is rough, as the potential's slope in the semiconductor's middle is followed in a straight line to the face", "every interface is clean and at 0 K; the search lets the outer 3 to 4 Å of each crystal mix, which for a reactive metal can take up most or all of the contact, as that may be only 11 Å thick", "the search is short and can miss the lowest arrangement, and the barriers have no image lowering or band bending", "the k-mesh is shifted to leave out the zone's centre, so states at a band's very edge aren't sampled; a negative barrier means that the Fermi level lies in the band, and its size is rough", "VASP supplied the band edges' small steps from the k-mesh to the true extrema, and the spin–orbit shift", "the two mixed elements' chemical potentials differ as the energies of formation of AlN and GaN do, or as nearly as the contact allows", "in choosing the cells, any more or less N than a stoichiometric face has was priced at whichever end of the semiconductor's range of chemical potentials favours it least", "AlGaN₂ is an ordered crystal, which stands for the alloy with equal parts", "the search could add or remove outer atoms, so the element that meets the contact needn't be the one that usually ends this face"], "caution": "Some of these results are doubtful; see the notes after them.", "electron_barrier_eV": 1.78, "hole_barrier_eV": 2.4, "hse06_band_gap_eV": 4.18, "interface_energy_J_per_m2": -0.71, "interface_energy_with_no_reservoir_J_per_m2": 0.3, "values_are": "means over the cells", "cells_without_a_result": 0, "barrier_standard_error_eV": 0.62, "barrier_standard_error_is": "from these cells' scatter", "chemical_potentials_against_the_elements_eV": {"Al": -2.6, "Ga": -0.65, "N": -0.65, "Zr": -0.49}, "cells": [{"contact_face": "(110)", "contact_strains_percent": [0.3, -0.5], "area_angstrom2": 25.7, "formula": "Al10Ga18N27Zr15", "electron_barrier_eV": 2.93, "hole_barrier_eV": 1.26, "interface_energy_J_per_m2": -0.97, "rough_electron_barrier_at_the_opposite_face_eV": -0.15, "depth_of_the_deepest_atom_whose_bonding_differs_from_the_bulks_angstrom": 5.2, "k_mesh": [6, 6, 1], "largest_force_eV_per_angstrom": 0.122, "relaxation_settled": true, "thickest_mixed_layer_angstrom": 1.3, "contact_atoms": 21, "contact_atoms_over_3.6_angstrom_from_the_semiconductors": 11, "structure_from_the_learned_potential": {"lattice_angstrom": [[4.718, 2.724, 0.0], [-4.718, 2.724, 0.0], [0.905, 0.903, 38.17]], "species": ["Ga", "Ga", "Zr", "Zr", "Zr", "N", "N", "N", "Zr", "Ga", "N", "N", "N", "Ga", "Ga", "Al", "Al", "Al", "N", "N", "N", "Ga", "Ga", "Ga", "N", "N", "N", "Al", "Al", "Al", "N", "N", "N", "Ga", "Ga", "Ga", "N", "N", "N", "Al", "Al", "Al", "N", "N", "N", "Ga", "Ga", "Ga", "N", "N", "N", "Al", "Zr", "N", "N", "N", "Zr", "Zr", "Ga", "Ga", "Zr", "Zr", "Zr", "Zr", "Ga", "Ga", "Zr", "Zr", "Zr", "Zr"], "cartesian_positions_angstrom": [[0.692, 4.482, -14.772], [3.065, 3.125, -14.67], [-1.64, 3.117, -13.731], [-0.154, 0.491, -12.246], [1.655, 3.219, -12.209], [-0.219, 2.577, -11.94], [-3.014, 2.583, -11.846], [3.123, 2.702, -10.534], [-1.585, 3.32, -10.624], [3.144, 3.251, -8.537], [-1.561, 2.456, -8.785], [1.606, 2.564, -7.413], [4.688, 2.564, -7.418], [-2.911, 3.284, -7.536], [-0.228, 3.285, -7.536], [-1.574, 2.73, -5.33], [-0.04, -0.006, -5.436], [1.614, 2.716, -5.434], [-3.184, 3.635, -4.831], [-1.574, 0.898, -4.832], [0.04, 3.638, -4.833], [-3.145, 3.632, -2.846], [-1.573, 0.908, -2.846], [0.0, 3.632, -2.846], [-1.573, 2.724, -2.178], [0.0, 0.0, -2.178], [1.573, 2.724, -2.178], [-1.573, 2.724, -0.286], [0.0, 0.0, -0.286], [1.573, 2.724, -0.286], [-3.145, 3.632, 0.286], [-1.573, 0.908, 0.286], [0.0, 3.632, 0.286], [-3.145, 3.632, 2.252], [-1.573, 0.908, 2.252], [0.0, 3.632, 2.252], [-1.573, 2.724, 2.919], [0.0, 0.0, 2.919], [1.573, 2.724, 2.919], [-1.572, 2.724, 4.809], [0.001, 0.0, 4.813], [1.574, 2.725, 4.814], [-3.148, 3.632, 5.386], [-1.571, 0.905, 5.388], [0.002, 3.634, 5.385], [-3.092, 3.602, 7.344], [-0.053, 3.602, 7.342], [-1.572, 0.969, 7.347], [-1.572, 2.725, 8.049], [1.57, 2.725, 7.975], [-4.717, 2.724, 8.018], [1.57, 2.724, 9.791], [-4.711, 2.721, 10.117], [2.951, 3.471, 10.783], [1.541, 1.159, 10.793], [0.246, 3.543, 10.824], [-1.564, 2.71, 11.354], [1.601, 2.692, 12.552], [-3.115, 2.641, 13.827], [-0.717, 1.35, 13.833], [-0.821, 4.061, 14.708], [0.881, 1.392, 16.215], [2.353, 3.934, 16.221], [-0.756, 4.035, 17.695], [-3.109, 2.666, 18.627], [-0.75, 1.311, 18.626], [1.607, 2.665, 19.55], [-1.484, 2.771, 21.055], [-0.024, 5.312, 21.044], [1.633, 2.647, 22.51]]}, "structure_relaxed_in_r2scan": {"lattice_angstrom": [[4.718, 2.724, 0.0], [-4.718, 2.724, 0.0], [0.948, 0.836, 37.979]], "species": ["Ga", "Ga", "Zr", "Zr", "Zr", "N", "N", "N", "Zr", "Ga", "N", "N", "N", "Ga", "Ga", "Al", "Al", "Al", "N", "N", "N", "Ga", "Ga", "Ga", "N", "N", "N", "Al", "Al", "Al", "N", "N", "N", "Ga", "Ga", "Ga", "N", "N", "N", "Al", "Al", "Al", "N", "N", "N", "Ga", "Ga", "Ga", "N", "N", "N", "Al", "Zr", "N", "N", "N", "Zr", "Zr", "Ga", "Ga", "Zr", "Zr", "Zr", "Zr", "Ga", "Ga", "Zr", "Zr", "Zr", "Zr"], "cartesian_positions_angstrom": [[0.675, 4.54, -14.76], [3.054, 3.198, -14.71], [-1.677, 3.175, -13.745], [-0.168, 0.516, -12.274], [1.637, 3.235, -12.28], [-0.238, 2.618, -11.978], [-3.013, 2.631, -11.887], [3.124, 2.733, -10.505], [-1.598, 3.38, -10.663], [3.16, 3.263, -8.586], [-1.54, 2.482, -8.788], [1.607, 2.542, -7.407], [4.713, 2.543, -7.414], [-2.899, 3.281, -7.573], [-0.192, 3.294, -7.601], [-1.575, 2.732, -5.317], [-0.031, -0.015, -5.449], [1.611, 2.709, -5.445], [-3.182, 3.635, -4.811], [-1.569, 0.896, -4.836], [0.036, 3.632, -4.82], [-3.145, 3.632, -2.846], [-1.573, 0.908, -2.846], [0.0, 3.632, -2.846], [-1.573, 2.724, -2.178], [0.0, 0.0, -2.178], [1.573, 2.724, -2.178], [-1.573, 2.724, -0.286], [0.0, 0.0, -0.286], [1.573, 2.724, -0.286], [-3.145, 3.632, 0.286], [-1.573, 0.908, 0.286], [0.0, 3.632, 0.286], [-3.145, 3.632, 2.252], [-1.573, 0.908, 2.252], [0.0, 3.632, 2.252], [-1.573, 2.724, 2.919], [0.0, 0.0, 2.919], [1.573, 2.724, 2.919], [-1.575, 2.725, 4.835], [-0.002, 0.001, 4.825], [1.571, 2.725, 4.826], [-3.155, 3.636, 5.379], [-1.574, 0.901, 5.38], [0.004, 3.638, 5.378], [-3.109, 3.608, 7.362], [-0.048, 3.613, 7.359], [-1.575, 0.958, 7.362], [-1.576, 2.726, 8.002], [1.566, 2.727, 7.993], [-4.722, 2.726, 8.026], [1.557, 2.733, 9.826], [-4.718, 2.733, 10.146], [2.939, 3.494, 10.8], [1.547, 1.155, 10.809], [0.216, 3.55, 10.827], [-1.559, 2.715, 11.385], [1.622, 2.663, 12.62], [-3.111, 2.656, 13.81], [-0.73, 1.333, 13.807], [-0.783, 4.082, 14.647], [0.908, 1.411, 16.138], [2.341, 3.907, 16.15], [-0.738, 4.025, 17.616], [-3.094, 2.666, 18.51], [-0.73, 1.303, 18.501], [1.628, 2.668, 19.413], [-1.459, 2.776, 20.885], [-0.018, 5.289, 20.878], [1.676, 2.646, 22.329]]}}, {"contact_face": "(100)", "contact_strains_percent": [0.3, -6.2], "area_angstrom2": 34.3, "formula": "Al16Ga24N37Zr20", "electron_barrier_eV": 0.82, "hole_barrier_eV": 3.37, "interface_energy_J_per_m2": -0.86, "rough_electron_barrier_at_the_opposite_face_eV": 1.64, "k_mesh": [6, 4, 1], "largest_force_eV_per_angstrom": 0.115, "relaxation_settled": true, "thickest_mixed_layer_angstrom": 1.7, "contact_atoms": 28, "contact_atoms_over_3.6_angstrom_from_the_semiconductors": 15, "structure_from_the_learned_potential": {"lattice_angstrom": [[4.718, 2.724, 0.0], [-3.145, 5.448, 0.0], [-1.791, -0.49, 38.092]], "species": ["Ga", "Ga", "Zr", "Zr", "Zr", "Zr", "N", "N", "N", "N", "Zr", "Ga", "N", "N", "N", "N", "Ga", "Ga", "Ga", "Al", "Al", "Al", "Al", "N", "N", "N", "N", "Ga", "Ga", "Ga", "Ga", "N", "N", "N", "N", "Al", "Al", "Al", "Al", "N", "N", "N", "N", "Ga", "Ga", "Ga", "Ga", "N", "N", "N", "N", "Al", "Al", "Al", "Al", "N", "N", "N", "N", "Ga", "Ga", "Ga", "Ga", "N", "N", "N", "N", "Al", "Al", "Al", "Al", "N", "N", "N", "N", "Zr", "Zr", "Zr", "N", "Ga", "Ga", "Zr", "Zr", "Zr", "Zr", "Ga", "Ga", "Zr", "Zr", "Zr", "Zr", "Ga", "Ga", "Zr", "Zr", "Zr", "Zr"], "cartesian_positions_angstrom": [[-1.856, 5.228, -13.535], [0.518, 6.535, -13.434], [2.871, 5.206, -12.851], [1.428, 2.326, -12.161], [1.232, 8.179, -10.781], [0.064, 5.024, -10.946], [-0.395, 2.956, -11.438], [2.271, 3.945, -11.205], [1.515, 0.705, -10.152], [1.287, 6.403, -9.736], [-1.668, 2.635, -9.797], [1.474, 6.41, -7.738], [4.791, 2.75, -7.202], [-1.581, 2.722, -7.389], [1.579, 2.682, -7.305], [-0.07, 5.477, -7.224], [-1.589, 6.355, -8.103], [3.208, 3.49, -7.951], [0.126, 3.739, -8.06], [-1.562, 2.718, -5.427], [-0.027, 5.445, -5.346], [0.021, 0.018, -5.328], [1.572, 2.712, -5.395], [1.578, 6.348, -4.835], [-1.57, 6.368, -4.779], [3.141, 3.636, -4.832], [-0.004, 3.621, -4.83], [1.573, 6.356, -2.846], [-1.573, 6.356, -2.846], [3.145, 3.632, -2.846], [0.0, 3.632, -2.846], [-1.573, 2.724, -2.178], [0.0, 5.448, -2.178], [0.0, 0.0, -2.178], [1.573, 2.724, -2.178], [-1.573, 2.724, -0.286], [0.0, 5.448, -0.286], [0.0, 0.0, -0.286], [1.573, 2.724, -0.286], [1.573, 6.356, 0.286], [-1.573, 6.356, 0.286], [3.145, 3.632, 0.286], [0.0, 3.632, 0.286], [1.573, 6.356, 2.252], [-1.573, 6.356, 2.252], [3.145, 3.632, 2.252], [0.0, 3.632, 2.252], [-1.573, 2.724, 2.919], [0.0, 5.448, 2.919], [0.0, 0.0, 2.919], [1.573, 2.724, 2.919], [-1.572, 2.725, 4.798], [0.001, 5.446, 4.796], [0.003, 0.001, 4.802], [1.572, 2.726, 4.801], [1.57, 6.352, 5.392], [-1.565, 6.358, 5.4], [3.145, 3.634, 5.392], [-0.004, 3.632, 5.408], [1.566, 6.346, 7.328], [3.144, 3.64, 7.328], [-1.55, 6.361, 7.34], [-0.015, 3.635, 7.354], [-3.133, 5.451, 7.981], [1.57, 2.733, 8.036], [3.125, 5.445, 8.046], [0.008, 5.445, 8.078], [-3.109, 5.44, 9.813], [1.579, 2.797, 9.882], [3.07, 5.434, 9.914], [0.039, 5.418, 9.96], [3.211, 3.602, 10.53], [-1.545, 6.37, 10.571], [-0.077, 3.581, 10.587], [1.561, 6.429, 10.604], [0.12, 1.804, 12.158], [3.121, 2.035, 12.268], [-1.665, 4.484, 12.447], [-1.37, 6.357, 13.512], [2.67, 4.686, 13.932], [0.318, 3.474, 14.22], [0.261, 6.041, 15.02], [0.255, 0.699, 15.097], [-1.347, 3.466, 16.421], [1.979, 3.306, 16.478], [1.09, 7.424, 17.455], [-1.266, 6.098, 17.446], [-0.425, 1.848, 18.623], [1.011, 4.861, 18.632], [2.597, 2.126, 19.869], [-1.982, 4.605, 19.853], [0.292, 3.356, 20.941], [2.662, 4.733, 20.956], [0.377, 5.941, 22.155], [0.226, 0.774, 22.168], [-1.344, 3.515, 23.251], [1.992, 3.122, 23.197]]}, "structure_relaxed_in_r2scan": {"lattice_angstrom": [[4.718, 2.724, 0.0], [-3.145, 5.448, 0.0], [-1.622, -0.592, 37.925]], "species": ["Ga", "Ga", "Zr", "Zr", "Zr", "Zr", "N", "N", "N", "N", "Zr", "Ga", "N", "N", "N", "N", "Ga", "Ga", "Ga", "Al", "Al", "Al", "Al", "N", "N", "N", "N", "Ga", "Ga", "Ga", "Ga", "N", "N", "N", "N", "Al", "Al", "Al", "Al", "N", "N", "N", "N", "Ga", "Ga", "Ga", "Ga", "N", "N", "N", "N", "Al", "Al", "Al", "Al", "N", "N", "N", "N", "Ga", "Ga", "Ga", "Ga", "N", "N", "N", "N", "Al", "Al", "Al", "Al", "N", "N", "N", "N", "Zr", "Zr", "Zr", "N", "Ga", "Ga", "Zr", "Zr", "Zr", "Zr", "Ga", "Ga", "Zr", "Zr", "Zr", "Zr", "Ga", "Ga", "Zr", "Zr", "Zr", "Zr"], "cartesian_positions_angstrom": [[-1.956, 5.272, -13.466], [0.441, 6.553, -13.369], [2.83, 5.181, -12.876], [1.362, 2.294, -12.007], [1.19, 8.11, -10.812], [-0.008, 5.088, -10.956], [-0.449, 3.105, -11.522], [2.37, 3.888, -11.18], [1.446, 0.799, -10.15], [1.318, 6.35, -9.733], [-1.632, 2.603, -9.808], [1.483, 6.405, -7.758], [4.792, 2.742, -7.196], [-1.579, 2.72, -7.38], [1.568, 2.694, -7.291], [-0.072, 5.493, -7.224], [-1.601, 6.367, -8.099], [3.203, 3.476, -7.962], [0.113, 3.754, -8.066], [-1.56, 2.716, -5.44], [-0.028, 5.448, -5.357], [0.02, 0.013, -5.336], [1.572, 2.717, -5.399], [1.579, 6.344, -4.817], [-1.572, 6.37, -4.77], [3.144, 3.636, -4.816], [-0.005, 3.624, -4.817], [1.573, 6.356, -2.846], [-1.573, 6.356, -2.846], [3.145, 3.632, -2.846], [0.0, 3.632, -2.846], [-1.573, 2.724, -2.178], [0.0, 5.448, -2.178], [0.0, 0.0, -2.178], [1.573, 2.724, -2.178], [-1.573, 2.724, -0.286], [0.0, 5.448, -0.286], [0.0, 0.0, -0.286], [1.573, 2.724, -0.286], [1.573, 6.356, 0.286], [-1.573, 6.356, 0.286], [3.145, 3.632, 0.286], [0.0, 3.632, 0.286], [1.573, 6.356, 2.252], [-1.573, 6.356, 2.252], [3.145, 3.632, 2.252], [0.0, 3.632, 2.252], [-1.573, 2.724, 2.919], [0.0, 5.448, 2.919], [0.0, 0.0, 2.919], [1.573, 2.724, 2.919], [-1.577, 2.727, 4.809], [-0.005, 5.449, 4.806], [-0.002, 0.003, 4.812], [1.567, 2.728, 4.81], [1.565, 6.356, 5.384], [-1.571, 6.361, 5.394], [3.139, 3.635, 5.386], [-0.007, 3.636, 5.399], [1.558, 6.352, 7.336], [3.138, 3.639, 7.341], [-1.558, 6.367, 7.353], [-0.02, 3.641, 7.364], [-3.138, 5.454, 7.97], [1.561, 2.739, 8.021], [3.119, 5.448, 8.009], [0.001, 5.452, 8.054], [-3.118, 5.443, 9.834], [1.56, 2.793, 9.906], [3.073, 5.438, 9.9], [0.024, 5.43, 9.97], [3.202, 3.615, 10.479], [-1.552, 6.374, 10.541], [-0.097, 3.598, 10.537], [1.559, 6.422, 10.562], [0.096, 1.778, 12.18], [3.057, 2.099, 12.318], [-1.706, 4.436, 12.447], [-1.341, 6.279, 13.477], [2.646, 4.651, 13.912], [0.366, 3.444, 14.219], [0.323, 6.017, 14.986], [0.303, 0.678, 15.102], [-1.313, 3.436, 16.396], [1.988, 3.283, 16.466], [1.113, 7.395, 17.406], [-1.222, 6.058, 17.407], [-0.386, 1.821, 18.565], [1.05, 4.841, 18.599], [2.625, 2.098, 19.77], [-1.959, 4.571, 19.787], [0.313, 3.332, 20.882], [2.704, 4.706, 20.902], [0.412, 5.942, 22.051], [0.285, 0.73, 22.04], [-1.282, 3.43, 23.203], [2.044, 3.058, 23.092]]}}, {"contact_face": "(112)", "contact_strains_percent": [-0.3, -0.5], "area_angstrom2": 51.4, "formula": "Al23Ga36N53Zr25", "electron_barrier_eV": 1.6, "hole_barrier_eV": 2.58, "interface_energy_J_per_m2": -0.29, "rough_electron_barrier_at_the_opposite_face_eV": 1.71, "k_mesh": [6, 4, 1], "largest_force_eV_per_angstrom": 0.099, "relaxation_settled": true, "thickest_mixed_layer_angstrom": 2.7, "contact_atoms": 37, "contact_atoms_over_3.6_angstrom_from_the_semiconductors": 14, "structure_from_the_learned_potential": {"lattice_angstrom": [[4.718, 2.724, 0.0], [-4.718, 8.172, 0.0], [1.671, 3.389, 35.33]], "species": ["Zr", "Zr", "Ga", "Ga", "Zr", "Ga", "Zr", "Zr", "Zr", "Zr", "N", "N", "N", "Ga", "N", "Zr", "Zr", "Ga", "Ga", "N", "N", "N", "N", "N", "Ga", "N", "Ga", "Ga", "Ga", "Al", "Al", "Al", "Al", "Al", "Al", "N", "N", "N", "N", "N", "N", "Ga", "Ga", "Ga", "Ga", "Ga", "Ga", "N", "N", "N", "N", "N", "N", "Al", "Al", "Al", "Al", "Al", "Al", "N", "N", "N", "N", "N", "N", "Ga", "Ga", "Ga", "Ga", "Ga", "Ga", "N", "N", "N", "N", "N", "N", "Al", "Al", "Al", "Al", "Al", "Al", "N", "N", "N", "N", "N", "N", "Ga", "Ga", "Ga", "Ga", "Ga", "Ga", "N", "N", "N", "N", "N", "N", "Al", "Al", "Al", "Al", "Al", "N", "N", "N", "N", "N", "N", "Zr", "Zr", "Zr", "Ga", "Ga", "Zr", "N", "Zr", "Zr", "Zr", "Ga", "Ga", "Zr", "Zr", "Zr", "Zr", "Ga", "Ga", "Zr", "Zr", "Zr", "Zr", "Ga", "Ga", "Zr"], "cartesian_positions_angstrom": [[-0.546, 9.947, -14.299], [-0.149, 6.835, -13.4], [-2.708, 5.94, -13.818], [-0.436, 1.861, -13.535], [1.528, 3.947, -13.267], [-1.457, 4.096, -12.616], [-2.801, 8.672, -12.937], [1.32, 8.414, -11.033], [-0.872, 10.845, -11.183], [0.11, 5.246, -10.561], [-3.484, 7.779, -11.185], [1.979, 4.095, -11.199], [-0.809, 8.723, -12.118], [1.095, 2.268, -10.374], [-1.679, 6.022, -9.731], [-1.648, 2.738, -10.044], [-1.706, 8.074, -10.164], [1.44, 6.41, -8.047], [1.539, 0.978, -7.861], [-1.572, 8.154, -7.389], [-1.57, 2.747, -7.443], [-4.691, 8.155, -7.244], [1.5, 8.154, -7.215], [1.623, 2.757, -7.204], [0.051, 9.121, -8.093], [-0.004, 5.432, -7.217], [3.206, 3.536, -8.045], [0.107, 3.653, -7.953], [-1.618, 6.241, -7.789], [1.546, 8.162, -5.343], [-1.566, 8.175, -5.41], [3.144, 5.451, -5.453], [0.01, 5.441, -5.337], [0.002, -0.005, -5.358], [1.589, 2.736, -5.333], [-0.018, 9.078, -4.806], [-3.134, 9.075, -4.823], [1.586, 6.344, -4.818], [-1.58, 6.36, -4.833], [3.158, 3.653, -4.82], [-0.01, 3.621, -4.823], [0.0, 9.08, -2.846], [-3.145, 9.08, -2.846], [1.573, 6.356, -2.846], [-1.573, 6.356, -2.846], [3.145, 3.632, -2.846], [0.0, 3.632, -2.846], [1.573, 8.172, -2.178], [-1.573, 8.172, -2.178], [3.145, 5.448, -2.178], [0.0, 5.448, -2.178], [0.0, 0.0, -2.178], [1.573, 2.724, -2.178], [1.573, 8.172, -0.286], [-1.573, 8.172, -0.286], [3.145, 5.448, -0.286], [0.0, 5.448, -0.286], [0.0, 0.0, -0.286], [1.573, 2.724, -0.286], [0.0, 9.08, 0.286], [-3.145, 9.08, 0.286], [1.573, 6.356, 0.286], [-1.573, 6.356, 0.286], [3.145, 3.632, 0.286], [0.0, 3.632, 0.286], [0.0, 9.08, 2.252], [-3.145, 9.08, 2.252], [1.573, 6.356, 2.252], [-1.573, 6.356, 2.252], [3.145, 3.632, 2.252], [0.0, 3.632, 2.252], [1.573, 8.172, 2.919], [-1.573, 8.172, 2.919], [3.145, 5.448, 2.919], [0.0, 5.448, 2.919], [0.0, 0.0, 2.919], [1.573, 2.724, 2.919], [1.572, 8.171, 4.787], [-1.578, 8.178, 4.801], [3.153, 5.444, 4.811], [0.002, 5.441, 4.801], [0.001, 0.008, 4.811], [1.575, 2.725, 4.804], [0.002, 9.08, 5.373], [-3.144, 9.091, 5.418], [1.574, 6.357, 5.374], [-1.576, 6.354, 5.373], [3.137, 3.627, 5.412], [0.01, 3.628, 5.418], [-1.586, 6.35, 7.303], [0.005, 9.079, 7.304], [1.574, 6.362, 7.304], [3.119, 3.618, 7.37], [0.029, 3.621, 7.38], [1.577, 0.941, 7.381], [-0.004, 5.472, 7.991], [-1.554, 8.159, 7.991], [1.564, 8.168, 8.013], [-1.581, 2.729, 7.99], [-0.001, -0.008, 7.991], [1.576, 2.728, 8.192], [-0.022, 5.536, 9.839], [-1.508, 8.111, 9.839], [3.13, 5.48, 9.838], [1.533, 8.149, 9.877], [4.737, 2.697, 9.84], [1.576, 6.342, 10.499], [-0.01, 9.091, 10.502], [-1.629, 6.324, 10.54], [-3.102, 8.81, 10.53], [-0.213, 3.805, 10.53], [3.396, 3.778, 10.6], [1.568, 2.724, 10.497], [-1.356, 4.657, 12.269], [-2.938, 7.39, 12.268], [-0.915, 9.398, 12.442], [1.393, 5.407, 12.447], [3.78, 3.999, 12.859], [-1.632, 6.323, 13.469], [0.09, 7.318, 14.012], [0.729, 3.83, 14.705], [2.104, 1.446, 14.698], [0.214, 10.189, 14.648], [2.637, 5.993, 14.655], [-2.157, 6.018, 15.495], [3.608, 3.905, 16.246], [-0.594, 8.617, 16.977], [0.876, 6.07, 16.99], [-3.398, 8.05, 17.011], [-1.014, 3.931, 17.034], [1.39, 2.62, 17.752], [-2.354, 5.891, 18.684], [2.852, 5.204, 19.388], [4.336, 2.671, 19.323], [0.058, 4.549, 19.46], [-2.292, 8.643, 19.396], [0.155, 7.291, 19.926]]}, "structure_relaxed_in_r2scan": {"lattice_angstrom": [[4.718, 2.724, 0.0], [-4.718, 8.172, 0.0], [1.721, 3.54, 35.216]], "species": ["Zr", "Zr", "Ga", "Ga", "Zr", "Ga", "Zr", "Zr", "Zr", "Zr", "N", "N", "N", "Ga", "N", "Zr", "Zr", "Ga", "Ga", "N", "N", "N", "N", "N", "Ga", "N", "Ga", "Ga", "Ga", "Al", "Al", "Al", "Al", "Al", "Al", "N", "N", "N", "N", "N", "N", "Ga", "Ga", "Ga", "Ga", "Ga", "Ga", "N", "N", "N", "N", "N", "N", "Al", "Al", "Al", "Al", "Al", "Al", "N", "N", "N", "N", "N", "N", "Ga", "Ga", "Ga", "Ga", "Ga", "Ga", "N", "N", "N", "N", "N", "N", "Al", "Al", "Al", "Al", "Al", "Al", "N", "N", "N", "N", "N", "N", "Ga", "Ga", "Ga", "Ga", "Ga", "Ga", "N", "N", "N", "N", "N", "N", "Al", "Al", "Al", "Al", "Al", "N", "N", "N", "N", "N", "N", "Zr", "Zr", "Zr", "Ga", "Ga", "Zr", "N", "Zr", "Zr", "Zr", "Ga", "Ga", "Zr", "Zr", "Zr", "Zr", "Ga", "Ga", "Zr", "Zr", "Zr", "Zr", "Ga", "Ga", "Zr"], "cartesian_positions_angstrom": [[-0.484, 9.883, -14.218], [-0.033, 6.772, -13.347], [-2.627, 5.941, -13.717], [-0.388, 1.781, -13.51], [1.57, 3.89, -13.262], [-1.502, 3.985, -12.56], [-2.726, 8.632, -12.797], [1.331, 8.401, -10.984], [-0.856, 10.852, -11.103], [0.089, 5.184, -10.631], [-3.46, 7.766, -11.07], [1.994, 4.074, -11.171], [-0.76, 8.695, -12.027], [1.081, 2.19, -10.494], [-1.652, 5.976, -9.699], [-1.681, 2.696, -9.908], [-1.65, 8.041, -9.995], [1.383, 6.412, -8.031], [1.49, 1.004, -7.971], [-1.583, 8.149, -7.44], [-1.56, 2.748, -7.5], [-4.669, 8.145, -7.222], [1.496, 8.143, -7.188], [1.62, 2.749, -7.206], [0.086, 9.133, -8.083], [-0.01, 5.436, -7.146], [3.223, 3.45, -8.082], [0.16, 3.712, -8.006], [-1.614, 6.207, -7.76], [1.54, 8.162, -5.333], [-1.58, 8.182, -5.445], [3.15, 5.448, -5.494], [0.011, 5.437, -5.307], [0.008, -0.002, -5.362], [1.586, 2.736, -5.351], [-0.03, 9.074, -4.797], [-3.131, 9.081, -4.808], [1.597, 6.343, -4.798], [-1.583, 6.369, -4.813], [3.159, 3.656, -4.816], [-0.014, 3.614, -4.804], [0.0, 9.08, -2.846], [-3.145, 9.08, -2.846], [1.573, 6.356, -2.846], [-1.573, 6.356, -2.846], [3.145, 3.632, -2.846], [0.0, 3.632, -2.846], [1.573, 8.172, -2.178], [-1.573, 8.172, -2.178], [3.145, 5.448, -2.178], [0.0, 5.448, -2.178], [0.0, 0.0, -2.178], [1.573, 2.724, -2.178], [1.573, 8.172, -0.286], [-1.573, 8.172, -0.286], [3.145, 5.448, -0.286], [0.0, 5.448, -0.286], [0.0, 0.0, -0.286], [1.573, 2.724, -0.286], [0.0, 9.08, 0.286], [-3.145, 9.08, 0.286], [1.573, 6.356, 0.286], [-1.573, 6.356, 0.286], [3.145, 3.632, 0.286], [0.0, 3.632, 0.286], [0.0, 9.08, 2.252], [-3.145, 9.08, 2.252], [1.573, 6.356, 2.252], [-1.573, 6.356, 2.252], [3.145, 3.632, 2.252], [0.0, 3.632, 2.252], [1.573, 8.172, 2.919], [-1.573, 8.172, 2.919], [3.145, 5.448, 2.919], [0.0, 5.448, 2.919], [0.0, 0.0, 2.919], [1.573, 2.724, 2.919], [1.571, 8.171, 4.797], [-1.578, 8.177, 4.81], [3.155, 5.444, 4.82], [0.002, 5.441, 4.81], [0.001, 0.012, 4.82], [1.574, 2.725, 4.814], [0.002, 9.082, 5.368], [-3.141, 9.088, 5.402], [1.576, 6.356, 5.37], [-1.576, 6.354, 5.367], [3.14, 3.63, 5.399], [0.008, 3.632, 5.404], [-1.586, 6.348, 7.311], [0.002, 9.084, 7.313], [1.576, 6.356, 7.316], [3.11, 3.613, 7.375], [0.047, 3.611, 7.39], [1.579, 0.96, 7.389], [-0.006, 5.464, 7.979], [-1.561, 8.158, 7.974], [1.563, 8.167, 8.0], [-1.571, 2.728, 7.976], [0.004, 0.002, 7.972], [1.583, 2.73, 8.161], [-0.03, 5.524, 9.844], [-1.521, 8.107, 9.838], [3.138, 5.477, 9.84], [1.526, 8.148, 9.884], [4.739, 2.706, 9.834], [1.572, 6.335, 10.484], [-0.021, 9.095, 10.478], [-1.642, 6.316, 10.516], [-3.101, 8.826, 10.505], [-0.198, 3.796, 10.517], [3.402, 3.78, 10.592], [1.587, 2.73, 10.699], [-1.331, 4.651, 12.292], [-2.93, 7.442, 12.293], [-0.905, 9.424, 12.405], [1.409, 5.395, 12.413], [3.857, 4.051, 12.813], [-1.547, 6.371, 13.367], [0.123, 7.354, 14.006], [0.72, 3.852, 14.668], [2.115, 1.474, 14.628], [0.229, 10.222, 14.625], [2.643, 6.001, 14.631], [-2.146, 6.04, 15.398], [3.614, 3.927, 16.228], [-0.556, 8.67, 16.939], [0.908, 6.098, 16.962], [-3.343, 8.103, 16.954], [-0.986, 3.974, 16.997], [1.427, 2.668, 17.71], [-2.264, 5.984, 18.639], [2.972, 5.253, 19.352], [4.459, 2.778, 19.27], [0.148, 4.636, 19.405], [-2.17, 8.755, 19.358], [0.289, 7.413, 19.911]]}}], "notes_on_the_results": {"notes": ["in cells 1, 2 and 3 one or more of the contact's atoms have at least four N neighbours, as in their nitride, which the mixed layer's thickness can miss; the barrier is that of this reacted interface", "in 2 of its 3 cells the two crystals have mixed, so the interface isn't abrupt: the barrier there is that of the mixed layer found, and not of the contact's own crystal and face, and the interface energy includes the heat of that reaction, as far as this thin cell and short search let it go", "the search could add or remove atoms at the chemical potentials given, as if from a reservoir, and the interface energy includes what that gained; had the two crystals been their only source, with pure elements left over or the alloy's proportions shifted, the same cells would give 0.30 J/m², or less if those elements reacted in turn"]}, "run_times": ["structure search with the learned potential PET-MAD, 4 runs (70 to 137 atoms): 432 to 703 s each on 16 vCPUs (AMD EPYC).", "r²SCAN relaxation in our DFT code, 3 runs (70 to 137 atoms): 135 to 313 s each on 16 vCPUs (AMD EPYC, Intel Xeon).", "r²SCAN single point in our DFT code (70 atoms): 142 s on 16 vCPUs (AMD EPYC).", "r²SCAN single point in our DFT code, 2 runs (97 to 137 atoms): 86 to 361 s each on 16 vCPUs (AMD EPYC)."]}